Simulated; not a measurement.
{"formula": "Ba3N", "space_group": "P6_3/mcm", "property": "surface energy and work function", "of": {"face": "(1 1 -2 0)", "termination": "Ba, with 2 Ba at 1.04 Å beneath it as cut"}, "method": {"name": "r²SCAN+rVV10 on a slab", "program": "dft", "known_error": "In our r²SCAN tests, work functions were 0.2 eV too low on average and up to 0.7 (37 faces of 16 crystals), and five elements' mean surface energies within 21% of measurement; compounds' are untested."}, "notes": ["The slab was started in the crystal's magnetic order, and no other was tried at the face.", "The surface stress is rough: in our test on one face of a metal, it went from 0.8 to 1.9 N/m with the mesh and the thickness.", "Layers, chains or molecules can stay where the learned potential left them, with forces under the limit, so the outer atoms' moves are unsure.", "The cut isn't flat, but goes round some atoms.", "The cut breaks no bond between nearest neighbours.", "The slab is bare and stoichiometric. A learned potential (PET-OMat) chose its cut and starting positions, from which r²SCAN+rVV10 relaxed it. A reconstruction may have been missed, and no other thickness was tried."], "caution": "Some of these results are doubtful; see the notes after them.", "structure": {"cell": {"a": 7.69, "c": 6.995}, "sites": [["Ba", "6g", 0.2696, 0, 0.25], ["N", "2b", 0, 0, 0]], "relaxed_in": "r²SCAN+rVV10", "starting_structure": "a calculated one from the Materials Project", "slab": {"atoms": 24, "thickness_A": 11.5, "surface_cell": {"a": 6.99, "b": 13.32, "gamma": 90.0}}}, "values": {"surface_energy_J_per_m2": 0.32, "work_function_eV": 2.47, "tensile_surface_stress_averaged_over_directions_N_per_m": 0.2, "outer_atoms_move_out_from_slab_middle_A": {"Ba": -0.1}}, "ground_state": {"method": "r²SCAN+rVV10", "program": "dft", "energy_above_hull_meV_per_atom": 0, "magnetic_order": "none"}, "notes_on_the_results": {"notes": ["The final run, on a finer mesh than the relaxation's, leaves forces of up to 0.13 eV/Å, so the moves are rough.", "The remaining notes are on the crystal's structure and ground state.", "No moments are counted, by the atomic spheres and the net moment, but the run that gives the ground state's energy is spin-polarised, which the real crystal may not be. Its spin density's absolute value adds up to 0.17 μB per atom. Other results here may be for a state without spin."]}, "run_times": {"this_property": ["The learned potential PET-OMat, first guess at the structure, which DFT may not use (8 atoms): 9 s on 4 vCPUs (AMD EPYC).", "The learned potential PET-OMat, screening and relaxations of candidate slabs, 3 runs (at most 96 atoms): from 32 s (1 face) to 3.0 min (12 faces) on 16 vCPUs, summing to 4.4 min.", "r²SCAN+rVV10 relaxation in a fixed cell, 4 runs (spin-polarised, cell with vacuum): from 67 s (16 atoms, 30 k-points, 4 steps) to 9.9 min (40 atoms, 12 k-points, 6 steps) on 16 vCPUs (AMD EPYC), summing to 25 min.", "r²SCAN+rVV10 single point, 7 runs (spin-polarised): from 91 s (16 atoms, 64 k-points, cell with vacuum) to 11 min (40 atoms, 24 k-points, cell with vacuum) on 16 vCPUs (AMD EPYC), summing to 27 min.", "Together these used 15 vCPU-hours.", "These runs were for 4 cuts of its faces together."]}}